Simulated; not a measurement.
{"formula": "Ti6MoRu", "space_group": "I4/mmm", "property": "altermagnetism and spin splitting", "method": {"name": "r²SCAN", "program": "dft", "known_error": "Its classing of a given order agreed with a second analysis for all 137 antiferromagnets in our tests, so it is as sure as the calculated order and structure."}, "notes": ["The remaining notes are on the crystal's structure and ground state.", "r²SCAN can give a metal moments that are too large, or that the real one lacks, and can choose the wrong order."], "values": {"is_altermagnet": false, "largest_spin_moment_within_a_sphere_μB": 0.83}, "structure": {"cell": {"a": 4.432, "c": 13.267}, "sites": [["Ti", "4e", 0, 0, 0.2486], ["Ti", "8g", 0, 0.5, 0.1114], ["Mo", "2a", 0, 0, 0], ["Ru", "2b", 0, 0, 0.5]], "relaxed_in": "r²SCAN", "starting_structure": "a calculated one from the Alexandria database"}, "ground_state": {"method": "r²SCAN", "program": "dft", "energy_above_hull_meV_per_atom": 50, "magnetic_order": "antiferromagnetic"}, "notes_on_the_results": {"notes": ["In the calculated order, spins are opposed in all of the Ti1–Ti1 pairs at 3.13 Å and in none at 4.43 Å. An element's sites are numbered as they come in the structure. The real crystal's pattern can be another.", "It isn't an altermagnet, since an inversion takes one spin's atoms to the other's, which makes the two spins' bands the same at every k-point. None of the orders that were searched is one."]}}